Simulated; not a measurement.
{"stack_from_the_bottom_up": "Ru(0001) | 4 atomic planes of rock-salt TaN(001) | Ru(0001)", "subject": "The electrical resistance and the adhesion of a thin crystalline layer between two conductors, as at the floor of a via in a chip's wiring.", "series": ["Conductors on both sides of 4 atomic planes of rock-salt TaN(001) (what changes is the conductor, and with it the match of the lattices)", "Liners between two crystals of Ru(0001) (what changes is the liner, which is one sheet, a film of about 1 nm, or a few such films)"], "method": {"structure": "Plane-wave PAW r²SCAN in our DFT code, at 0 K, with a smooth cutoff centred on 510 eV and no spin–orbit coupling. The slab has 230 atoms and 96 Å², with vacuum beyond it and a dipole correction. Its crystals share one plane lattice, at which each bulk was relaxed along the normal. Each lead's outer planes keep that bulk's spacing, and the upper ones move as one block. The rest was relaxed with 10 k-points in the plane and 0.2 eV of Gaussian smearing, without spin.", "search": "The learned potentials PET-MAD-XS and PET-MAD proposed forms, in 360 relaxations and short anneals. Those varied each crystal's translation and twin, and the number of each lead's atoms at its face (by whole formula units), which come from or go to its bulk. 2 of 2 independent searches ended within 0.01 J/m² of PET-MAD's lowest. r²SCAN relaxed 4 forms, and the lowest that kept both leads' crystals whole is given. The faces, their terminations and orientation, and the repeat were chosen, and not searched. The interfaces were kept sharp, so mixing and reaction weren't tried.", "resistance": "Landauer transmission at zero bias between two semi-infinite perfect crystals, from plane-wave PAW DFT in our DFT code, in r²SCAN, PBEsol and LAK (the meta-GGA of Lebeda, Aschebrock and Kümmel), all on one structure. The junction's potential comes from a slab of 395 atoms, with about 15 Å or more of each crystal, k-points that span 38 Å or more, a Gaussian smearing of 0.1 eV and no search for lower electronic states. Each crystal's potential comes from a bulk run of its own. The plane waves fade out smoothly around 510 eV in r²SCAN, 480 eV in PBEsol and 570 eV in LAK. The conductance per area, G, is averaged over the electrons' energies at 300 K, with the atoms at rest, and is summed over 52 inequivalent k-points in r²SCAN, on a fixed mesh of 10×10. With G₁ and G₂ the perfect crystals' ballistic conductances, the specific resistance is 1/G − (1/G₁ + 1/G₂)/2, a formula that takes the arriving electrons' directions to be randomised. 1 fΩ m² is 10⁻¹⁵ Ω m².", "adhesion": "The work of adhesion parts two materials. A bare lead is left with a perfect, pure face, for which any atoms come from or go to its bulk, and a film stays on its other side. The stack has the same layers from both ends, so only its upper side was parted. Each half keeps the stack's plane lattice, and was shaken and relaxed by r²SCAN, with no search for reconstructions. The energies are single points with 18 k-points and 0.15 eV of smearing, extrapolated to none, each with a search for lower electronic states, which tries other magnetic orders in r²SCAN only. PBEsol and RPBE use r²SCAN's structures, scaled evenly to their own mean volume of the two leads."}, "checks_and_errors": {"resistance": "This method missed its lab check. On sharp joins of 27 pairs of elemental metals, the main method differed from the resistances measured in cold, mostly sputtered multilayers by a factor of 1.8 on average, with 16 too high, and several off by over threefold. A magnet counted by a quarter of the sum of its two spins' resistances. Without the 4 pairs that mix most in those samples the mean factor was 1.6. Where two pairs' measurements differ by over 75%, it ordered them rightly 83% of the time. Through a layer of h-BN it was many orders of magnitude under the one measurement, whose transferred sheet may not have been in clean contact. We found no usable measurement for a conducting liner, a residue or a compound's join. As a second code, SIESTA with TBtrans repeated 88 of our smaller junctions in PBEsol, on the same structures and by the same formula. Of those, 53 had a liner or residue, and 81 were drawn at random. It gave no result on 2 more. It hadn't finished 2 more. Our DFT code's whole resistance differed from SIESTA's by a median 1.9%, and by at most 17%.", "adhesion": "Works of adhesion missed our lab check, on 12 similar pairs, nearly all with Cu. Clean cells at 0 K differed from the measurements, most of which were made hot, by 99% of their size on average (10 too high).", "our_tests_of_these_stacks": "In 12 stacks, longer leads with refined k-points moved the resistance by under 4%, but by 9% through graphene. In eight, denser k-points moved the work by under 1%. Relaxing 4 Å more of each lead moved the work by up to 3%, and the resistance by up to 4% in six joins and by 5, 9 and 21% through three crystalline films. In 11 such stacks drawn at random, a search of twice the effort from another seed found a form over 0.01 J/m² lower once, by 0.08 J/m². The match matters more: Mo(001) | TiN(001) | Mo(001) had about three times the resistance and twice the adhesion with Mo[100] along TiN[110], atom for atom, as with their cube axes aligned, at 8:9 cells.", "limits": "The film has no vacancies or grain boundaries, and its atoms are at rest, so it lacks a real film's own resistivity, and its resistance needn't rise with its thickness. A real liner is often amorphous, off its formula or oxidised. A small repeat has no widely spaced misfit dislocations, and fixes the crystals' orientation and strain."}, "layers_in_r²SCAN": {"lower Ru": {"crystal": "hcp", "surface_cells": 15, "principal_strains_in_the_plane_percent": [0.9, -0.4], "strain_along_the_normal_percent": -0.2}, "TaN": {"crystal": "rock salt", "surface_cells": 10, "principal_strains_in_the_plane_percent": [0.7, -1.8], "height_from_its_lowest_atom_to_its_highest_A": 7.6, "mean_and_largest_distance_of_an_atom_from_its_crystal's_site_A": [0.21, 0.5], "least_angle_between_its_closest_rows_of_metal_atoms_and_those_of_the_crystal_below_deg": 4}, "upper Ru": {"crystal": "hcp", "surface_cells": 15, "principal_strains_in_the_plane_percent": [0.9, -0.4], "strain_along_the_normal_percent": -0.2, "least_angle_between_its_closest_rows_of_metal_atoms_and_those_of_the_crystal_below_deg": 4}, "atoms_added_to_the_lower_and_the_upper_lead's_perfect_face": [0, 0]}, "resistance": {"by_method": {"r²SCAN": {"specific_resistance_fOhm_m2": 5.79, "conductance_per_fOhm_m2": 0.1566, "perfect_crystal's_ballistic_conductance_per_fOhm_m2": 1.68, "percent_of_channels_reflected": 90.7, "change_in_the_resistance_on_every_other_k_point_percent": 4.8}, "PBEsol": {"specific_resistance_fOhm_m2": 5.0, "conductance_per_fOhm_m2": 0.1788, "perfect_crystal's_ballistic_conductance_per_fOhm_m2": 1.67, "percent_of_channels_reflected": 89.3, "change_in_the_resistance_on_every_other_k_point_percent": 3.9}, "LAK": {"specific_resistance_fOhm_m2": 6.57, "conductance_per_fOhm_m2": 0.1396, "perfect_crystal's_ballistic_conductance_per_fOhm_m2": 1.69, "percent_of_channels_reflected": 91.7, "change_in_the_resistance_on_every_other_k_point_percent": 5.1}}, "range_across_methods_as_percent_of_their_mean": 27.2, "what_it_adds_to_a_via_of_10_by_10_nm_in_r²SCAN_ohm": 57.9}, "adhesion": {"TaN | upper Ru": {"work_of_adhesion_J_m2": {"r²SCAN": 3.8, "PBEsol": 3.82, "RPBE": 2.96}, "work_functions_of_the_parted_faces_in_r²SCAN_eV": {"lower half": 2.74, "upper half": 4.95}}}, "with_copper_for_comparison": {"Cu(111) | 4 atomic planes of rock-salt TaN(001) | Cu(111)": {"specific_resistance_fOhm_m2": {"r²SCAN": 2.49, "PBEsol": 2.24, "LAK": 2.67}, "work_of_adhesion_J_m2": {"r²SCAN": 2.38, "PBEsol": 2.31, "RPBE": 1.22}}}, "bonds_and_charges_in_r²SCAN": {"lower Ru | TaN": {"spacing_of_the_two_first_layers_A": 2.51, "their_ranges_of_heights_A": [0.41, 0.65], "pairs_of_the_two_materials": {"Ru-N": {"shortest_A": 2.3, "within_2.59_A": {"per_nm2": 2.1, "mean_A": 2.3}}, "Ru-Ta": {"shortest_A": 2.45, "within_3.48_A": {"per_nm2": 37.7, "mean_A": 2.89}}}, "atoms_at_the_interface": {"lower Ru": {"Ru": {"atoms": 15, "mean_bader_charge_e": -0.25}}, "TaN": {"Ta": {"atoms": 10, "mean_bader_charge_e": 1.95}, "N": {"atoms": 10, "mean_bader_charge_e": -1.7}}}}, "TaN | upper Ru": {"spacing_of_the_two_first_layers_A": 2.51, "their_ranges_of_heights_A": [0.65, 0.41], "pairs_of_the_two_materials": {"N-Ru": {"shortest_A": 2.3, "within_2.59_A": {"per_nm2": 2.1, "mean_A": 2.3}}, "Ta-Ru": {"shortest_A": 2.45, "within_3.48_A": {"per_nm2": 37.7, "mean_A": 2.89}}}, "atoms_at_the_interface": {"TaN": {"Ta": {"atoms": 10, "mean_bader_charge_e": 1.95}, "N": {"atoms": 10, "mean_bader_charge_e": -1.7}}, "upper Ru": {"Ru": {"atoms": 15, "mean_bader_charge_e": -0.25}}}}, "the leads' deeper relaxed planes": {"lower Ru": {"Ru": {"atoms": 30, "mean_bader_charge_e": 0.01}}, "upper Ru": {"Ru": {"atoms": 30, "mean_bader_charge_e": 0.01}}}, "net_bader_charge_e_per_nm2": {"lower Ru": -3.8, "TaN": 7.6, "upper Ru": -3.8}}, "structure": {"about": "The relaxed slab. Its first 30 atoms and its next 30 are perfect crystal, which the lower and the upper lead continue.", "cell_A": [[9.7775, 0.0, 0.0], [0.25, 9.7727, 0.0], [0.0, 0.0, 42.0]], "atoms_A": [["Ru", -0.002, -0.002, 8.628], ["Ru", 0.717, 2.604, 8.628], ["Ru", 1.435, 5.21, 8.628], ["Ru", 2.154, 7.816, 8.628], ["Ru", 2.622, 0.65, 8.628], ["Ru", 3.341, 3.256, 8.628], ["Ru", 4.059, 5.862, 8.628], ["Ru", 4.778, 8.468, 8.628], ["Ru", 5.246, 1.301, 8.628], ["Ru", 5.965, 3.907, 8.628], ["Ru", 6.683, 6.513, 8.628], ["Ru", 7.402, 9.12, 8.628], ["Ru", 7.87, 1.953, 8.628], ["Ru", 8.589, 4.559, 8.628], ["Ru", 9.307, 7.165, 8.628], ["Ru", 0.647, 8.254, 6.5], ["Ru", 1.116, 1.087, 6.5], ["Ru", 1.834, 3.694, 6.5], ["Ru", 2.553, 6.3, 6.5], ["Ru", 3.271, 8.906, 6.5], ["Ru", 3.74, 1.739, 6.5], ["Ru", 4.458, 4.345, 6.5], ["Ru", 5.177, 6.951, 6.5], ["Ru", 5.895, 9.557, 6.5], ["Ru", 6.364, 2.39, 6.5], ["Ru", 7.082, 4.997, 6.5], ["Ru", 7.801, 7.603, 6.5], ["Ru", 8.269, 0.436, 6.5], ["Ru", 8.988, 3.042, 6.5], ["Ru", 9.706, 5.648, 6.5], ["Ru", 5.615, 2.609, 33.382], ["Ru", 4.896, 0.003, 33.382], ["Ru", 4.428, 7.17, 33.382], ["Ru", 3.709, 4.564, 33.382], ["Ru", 2.991, 1.958, 33.382], ["Ru", 2.522, 9.124, 33.382], ["Ru", 1.804, 6.518, 33.382], ["Ru", 1.085, 3.912, 33.382], ["Ru", 0.367, 1.306, 33.382], ["Ru", 9.676, 8.473, 33.382], ["Ru", 8.957, 5.867, 33.382], ["Ru", 8.239, 3.261, 33.382], ["Ru", 7.52, 0.655, 33.382], ["Ru", 7.052, 7.821, 33.382], ["Ru", 6.333, 5.215, 33.382], ["Ru", 6.014, 1.092, 35.509], ["Ru", 5.545, 8.259, 35.509], ["Ru", 4.827, 5.653, 35.509], ["Ru", 4.108, 3.047, 35.509], ["Ru", 3.39, 0.441, 35.509], ["Ru", 2.921, 7.607, 35.509], ["Ru", 2.203, 5.001, 35.509], ["Ru", 1.484, 2.395, 35.509], ["Ru", 1.016, 9.562, 35.509], ["Ru", 0.297, 6.956, 35.509], ["Ru", 9.356, 4.35, 35.509], ["Ru", 8.638, 1.744, 35.509], ["Ru", 8.169, 8.91, 35.509], ["Ru", 7.451, 6.304, 35.509], ["Ru", 6.732, 3.698, 35.509], ["Ru", 0.555, 8.287, 14.969], ["Ru", 1.047, 1.138, 14.985], ["Ru", 1.823, 3.694, 15.047], ["Ru", 2.536, 6.273, 15.305], ["Ru", 3.262, 8.942, 15.331], ["Ru", 3.737, 1.748, 15.065], ["Ru", 4.498, 4.325, 14.995], ["Ru", 5.248, 6.931, 14.989], ["Ru", 5.94, 9.543, 14.952], ["Ru", 6.342, 2.379, 14.938], ["Ru", 7.072, 4.984, 14.92], ["Ru", 7.833, 7.601, 14.934], ["Ru", 8.323, 0.452, 14.941], ["Ru", 8.986, 3.06, 14.967], ["Ru", 9.611, 5.671, 14.96], ["Ru", 0.011, 0.006, 12.84], ["Ru", 0.724, 2.617, 12.881], ["Ru", 1.457, 5.232, 12.947], ["Ru", 2.183, 7.816, 12.983], ["Ru", 2.64, 0.633, 12.963], ["Ru", 3.342, 3.256, 12.918], ["Ru", 4.029, 5.88, 12.934], ["Ru", 4.748, 8.461, 12.896], ["Ru", 5.24, 1.277, 12.843], ["Ru", 5.964, 3.881, 12.822], ["Ru", 6.687, 6.504, 12.814], ["Ru", 7.412, 9.122, 12.807], ["Ru", 7.876, 1.966, 12.814], ["Ru", 8.602, 4.569, 12.816], ["Ru", 9.327, 7.175, 12.813], ["Ru", 0.677, 8.252, 10.745], ["Ru", 1.134, 1.089, 10.758], ["Ru", 1.838, 3.703, 10.768], ["Ru", 2.552, 6.306, 10.778], ["Ru", 3.261, 8.905, 10.782], ["Ru", 3.727, 1.737, 10.767], ["Ru", 4.444, 4.351, 10.762], ["Ru", 5.163, 6.946, 10.756], ["Ru", 5.883, 9.545, 10.745], ["Ru", 6.358, 2.38, 10.741], ["Ru", 7.079, 4.991, 10.743], ["Ru", 7.801, 7.599, 10.741], ["Ru", 8.274, 0.438, 10.742], ["Ru", 8.999, 3.045, 10.741], ["Ru", 9.73, 5.647, 10.744], ["Ta", 1.495, 8.053, 17.313], ["Ta", 8.405, 8.99, 17.215], ["Ta", 5.3, 0.41, 17.282], ["Ta", 2.328, 1.238, 17.28], ["Ta", 9.204, 2.068, 17.28], ["Ta", 6.337, 3.347, 17.26], ["Ta", 3.38, 4.116, 17.285], ["Ta", 0.455, 5.017, 17.28], ["Ta", 7.379, 6.182, 17.205], ["Ta", 4.509, 7.111, 17.337], ["N", 0.336, 0.182, 17.854], ["N", 7.242, 1.234, 17.841], ["N", 4.367, 2.27, 17.816], ["N", 1.372, 3.123, 17.819], ["N", 8.287, 4.176, 17.847], ["N", 5.409, 5.206, 17.852], ["N", 2.459, 6.1, 17.599], ["N", 9.331, 7.063, 17.851], ["N", 6.445, 8.105, 17.852], ["N", 3.54, 9.057, 17.612], ["Ta", 0.376, 0.236, 19.991], ["Ta", 7.185, 1.231, 19.982], ["Ta", 4.326, 2.23, 19.953], ["Ta", 1.422, 3.172, 19.958], ["Ta", 8.32, 4.156, 19.982], ["Ta", 5.369, 5.147, 19.985], ["Ta", 2.454, 6.105, 19.933], ["Ta", 9.377, 7.072, 19.991], ["Ta", 6.387, 8.086, 19.989], ["Ta", 3.546, 9.074, 19.929], ["N", 9.204, 2.175, 19.722], ["N", 6.315, 3.214, 19.71], ["N", 3.384, 4.175, 19.642], ["N", 0.516, 5.12, 19.659], ["N", 7.365, 6.132, 19.832], ["N", 4.407, 7.099, 19.671], ["N", 1.59, 8.066, 19.665], ["N", 8.401, 9.032, 19.837], ["N", 5.227, 0.274, 19.659], ["N", 2.363, 1.225, 19.645], ["Ta", 9.214, 2.229, 22.056], ["Ta", 6.31, 3.171, 22.052], ["Ta", 3.431, 4.156, 22.027], ["Ta", 0.48, 5.147, 22.024], ["Ta", 7.343, 6.105, 22.076], ["Ta", 4.489, 7.072, 22.018], ["Ta", 1.498, 8.086, 22.02], ["Ta", 8.435, 9.073, 22.08], ["Ta", 5.265, 0.236, 22.019], ["Ta", 2.296, 1.231, 22.027], ["N", 8.273, 4.175, 22.368], ["N", 5.404, 5.12, 22.35], ["N", 2.477, 6.132, 22.177], ["N", 9.296, 7.099, 22.339], ["N", 6.478, 8.066, 22.344], ["N", 3.512, 9.032, 22.172], ["N", 0.339, 0.274, 22.35], ["N", 7.251, 1.225, 22.364], ["N", 4.315, 2.174, 22.288], ["N", 1.426, 3.214, 22.299], ["Ta", 8.269, 4.117, 24.725], ["Ta", 5.344, 5.014, 24.731], ["Ta", 2.49, 6.183, 24.804], ["Ta", 9.398, 7.11, 24.672], ["Ta", 6.383, 8.053, 24.696], ["Ta", 3.516, 8.992, 24.796], ["Ta", 0.411, 0.407, 24.726], ["Ta", 7.218, 1.239, 24.73], ["Ta", 4.315, 2.068, 24.731], ["Ta", 1.448, 3.348, 24.748], ["N", 7.347, 6.1, 24.41], ["N", 4.442, 7.064, 24.159], ["N", 1.556, 8.105, 24.157], ["N", 8.428, 9.056, 24.398], ["N", 5.225, 0.182, 24.156], ["N", 2.353, 1.234, 24.168], ["N", 9.256, 2.27, 24.194], ["N", 6.261, 3.122, 24.189], ["N", 3.398, 4.176, 24.162], ["N", 0.521, 5.206, 24.157], ["Ru", 5.944, 1.142, 27.025], ["Ru", 5.452, 8.292, 27.041], ["Ru", 4.732, 5.675, 27.05], ["Ru", 4.108, 3.066, 27.043], ["Ru", 3.442, 0.457, 27.07], ["Ru", 2.952, 7.606, 27.076], ["Ru", 2.191, 4.989, 27.089], ["Ru", 1.463, 2.384, 27.07], ["Ru", 1.062, 9.548, 27.056], ["Ru", 0.368, 6.936, 27.02], ["Ru", 9.394, 4.329, 27.014], ["Ru", 8.634, 1.754, 26.942], ["Ru", 8.159, 8.946, 26.678], ["Ru", 7.435, 6.277, 26.704], ["Ru", 6.719, 3.699, 26.965], ["Ru", 5.622, 2.621, 29.13], ["Ru", 4.909, 0.01, 29.171], ["Ru", 4.448, 7.179, 29.196], ["Ru", 3.722, 4.574, 29.193], ["Ru", 2.996, 1.97, 29.196], ["Ru", 2.532, 9.127, 29.202], ["Ru", 1.806, 6.509, 29.195], ["Ru", 1.084, 3.885, 29.187], ["Ru", 0.36, 1.282, 29.165], ["Ru", 9.645, 8.467, 29.111], ["Ru", 8.927, 5.885, 29.074], ["Ru", 8.24, 3.261, 29.091], ["Ru", 7.538, 0.638, 29.046], ["Ru", 7.08, 7.821, 29.027], ["Ru", 6.355, 5.237, 29.064], ["Ru", 6.032, 1.094, 31.252], ["Ru", 5.574, 8.257, 31.264], ["Ru", 4.85, 5.652, 31.265], ["Ru", 4.119, 3.049, 31.268], ["Ru", 3.394, 0.443, 31.267], ["Ru", 2.921, 7.603, 31.268], ["Ru", 2.199, 4.996, 31.266], ["Ru", 1.478, 2.384, 31.268], ["Ru", 1.003, 9.55, 31.264], ["Ru", 0.283, 6.951, 31.253], ["Ru", 9.342, 4.356, 31.247], ["Ru", 8.624, 1.741, 31.243], ["Ru", 8.159, 8.91, 31.227], ["Ru", 7.45, 6.31, 31.231], ["Ru", 6.736, 3.708, 31.241]]}, "run_times": ["r²SCAN relaxation of a bulk crystal, in our DFT code, 2 runs (2 atoms): 6 to 8 s each on 8 vCPUs (AMD EPYC).", "r²SCAN relaxation of the bulk crystals on their common plane lattice, in our DFT code (2 atoms): 84 s on 16 vCPUs (AMD EPYC).", "search for the stack's forms with the learned potentials PET-MAD-XS and PET-MAD, 2 runs (230 atoms): 1,168 to 1,272 s each on 16 vCPUs (AMD EPYC).", "r²SCAN relaxation of the stack, in our DFT code (230 atoms): 155 s on one H100.", "r²SCAN relaxation of the stack, in our DFT code, 3 runs (229 to 230 atoms): 116 to 130 s each on one H200.", "r²SCAN single point of a strained bulk crystal, in our DFT code (2 atoms): 46 s on 16 vCPUs (AMD EPYC).", "r²SCAN single point, in our DFT code, 2 runs (155 to 230 atoms): 136 to 194 s each on one H100.", "r²SCAN relaxation of one of the parted halves, in our DFT code, 2 runs (75 to 155 atoms): 11 to 67 s each on one H200.", "PBEsol relaxation of a bulk crystal, in our DFT code (2 atoms): 10 s on 8 vCPUs (AMD EPYC).", "PBEsol single point, in our DFT code, 3 runs (75 to 230 atoms): 37 to 95 s each on one H200.", "RPBE relaxation of a bulk crystal, in our DFT code (2 atoms): 10 s on 8 vCPUs (AMD EPYC).", "RPBE single point, in our DFT code, 3 runs (75 to 230 atoms): 32 to 98 s each on one H200.", "r²SCAN single point, in our DFT code (75 atoms): 60 s on one H200.", "r²SCAN transmission in our DFT code (395 atoms): 264 s on one H200.", "PBEsol transmission in our DFT code (395 atoms): 235 s on one H200.", "LAK transmission in our DFT code (395 atoms): 298 s on one H200."]}